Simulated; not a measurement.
{"formula": "C20H24N6NiO4", "space_group": "P-1", "property": "spin–orbit splittings at the band edges", "method": {"name": "r²SCAN with spin–orbit coupling", "program": "dft", "known_error": "In our tests on 11 semiconductors with no atom heavier than tellurium, r²SCAN's split-off energies were typically 5% under the measured ones (in Carrier and Wei, arXiv:cond-mat/0403409), while its gaps are usually too narrow, and its spin splittings have had only one test against measurement (Sakano et al., arXiv:1205.3005)."}, "notes": ["The bands, and so the gap, were made self-consistent with spin–orbit coupling, with no atom moved.", "The crystal has an inversion, which with time reversal keeps every level twofold, so no band's spins are split.", "Coordinates of k are in the reciprocal axes of the conventional cell."], "caution": "The crystal's structure or ground state is in some doubt; see the notes after the results.", "values": {"r²SCAN_gap_without_the_coupling_eV": 1.7, "r²SCAN_gap_with_the_coupling_eV": 1.7, "valence_top_at": "zone-boundary point k = (0, 0, 0.5)", "conduction_bottom_at": "near k = (0.29, −0.14, 0.16)", "valence_spin_splitting_meV": 0, "valence_spin_splitting_coefficient_α_eV_Å": 0, "conduction_spin_splitting_meV": 0, "conduction_spin_splitting_coefficient_α_eV_Å": 0}, "structure": {"cell": {"a": 8.015, "b": 8.301, "c": 7.976, "alpha": 112.61, "beta": 92.4, "gamma": 92.28}, "sites": [["N", "2i", 0.0189, 0.7864, 0.0287], ["N", "2i", 0.128, 0.8969, 0.8042], ["N", "2i", 0.2728, 0.6473, 0.6485], ["H", "2i", 0.0676, 0.3233, 0.5612], ["H", "2i", 0.1194, 0.5426, 0.9013], ["H", "2i", 0.1416, 0.0901, 0.7384], ["H", "2i", 0.1667, 0.1384, 0.4195], ["H", "2i", 0.1681, 0.3309, 0.3725], ["H", "2i", 0.2478, 0.478, 0.1071], ["H", "2i", 0.3164, 0.711, 0.5714], ["H", "2i", 0.3101, 0.188, 0.0468], ["H", "2i", 0.3176, 0.7976, 0.2558], ["H", "2i", 0.4132, 0.0929, 0.5615], ["H", "2i", 0.4363, 0.1511, 0.2154], ["H", "2i", 0.5245, 0.1558, 0.0191], ["Ni", "1a", 0, 0, 0], ["C", "2i", 0.1068, 0.6745, 0.9083], ["C", "2i", 0.1766, 0.281, 0.4807], ["C", "2i", 0.1749, 0.7413, 0.7811], ["C", "2i", 0.3367, 0.3467, 0.5949], ["C", "2i", 0.3634, 0.5277, 0.1903], ["C", "2i", 0.3807, 0.5255, 0.678], ["C", "2i", 0.4035, 0.7065, 0.2729], ["C", "2i", 0.4328, 0.2159, 0.1191], ["C", "2i", 0.4472, 0.2318, 0.622], ["C", "2i", 0.4717, 0.4089, 0.212], ["O", "2i", 0.0538, 0.2527, 0.849], ["O", "2i", 0.1887, 0.9684, 0.6882]], "relaxed_in": "r²SCAN+rVV10", "starting_structure": "a measured one from the Crystallography Open Database"}, "ground_state": {"method": "r²SCAN+rVV10", "program": "dft", "energy_above_hull_meV_per_atom": 278, "magnetic_order": "none"}, "notes_on_the_results": {"notes": ["Without the coupling, neither edge is a threefold level that lies clear of the other bands, so no split-off energy is given.", "The remaining notes are on the crystal's structure and ground state.", "Its volume ends 7% smaller and its cell's c ends 7% shorter than in the measured structure from which it began. The calculation leaves out thermal and zero-point expansion.", "In our tests on crystals of molecules, so narrow a gap in r²SCAN+rVV10 was typically 40 to 50% narrower than HSE06's."]}, "run_times": {"this_property": ["r²SCAN single point, 2 runs (55 atoms): 5 s (3×3×3 k-mesh) and 41 s (96 k-points) on 16 vCPUs.", "r²SCAN single point with band energies, 2 runs (55 atoms, 3×3×3 k-mesh): 28 s (bands at 92 k-points) and 31 s (bands at 107 k-points) on 16 vCPUs (Intel Xeon).", "r²SCAN+SOC single point with band energies (55 atoms, 3×3×3 k-mesh, with a search for the band edges over many further k-points): 77 s on 16 vCPUs (Intel Xeon).", "Together these used 49 vCPU-minutes."]}}